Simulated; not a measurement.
{"material": "amorphous SiO₂/largely crystalline HfO₂ with an oxide layer of 75% B and 25% Pm", "family": "dipole layers between amorphous silica and largely crystalline hafnia", "design": {"dopant": "B", "codopant": "Pm", "share": 25}, "added_cations_1e14_per_cm2": {"B": 5.44, "Pm": 1.81}, "method": "Learned potentials made this structure. NEP89 quenched the two films, and PET-MAD relaxed them, and then, with every mass set to 25 u, melted the middle of the stack at 5000 K, held it at 3200 K for 4.5 ps, cooled it to 1400 K in 9 ps and then to 100 K, and relaxed it. r²SCAN in our DFT code at 500 eV (PAW, Γ point, dipole correction) then relaxed it for up to 12 steps, towards 0.12 eV/Å. Atoms tagged 0 stayed where the potentials put them, and those tagged 2 moved as one body. The undoped stacks' and crystalline oxides' values were calculated beforehand in our DFT code, with the same PAW files. A threshold shift is the vacuum step of a blank, which is the same stack with a layer of HfO₂, less this stack's. The learned potential is poor for open 4f shells, so it melted La in place of Pm, and only the DFT relaxation tells the two apart. There Pm is trivalent, with its 4f electrons held in the core, so their levels are left out of the gap.", "check_against_measurements": "This method missed its check: for six elements, differences between mean shifts were 0.32 V off, where 0.25 was allowed and predicting no change gives 0.44. That supports a large change's direction, and not its size. The other quantities are unchecked. No measured shift was compared for B. No measured shift was compared for Pm.", "limits": "There is no silicon channel, gate metal or fixed charge, and the layer was put at the interface by hand. The potentials have no explicit long-range electrostatics. PET-MAD's energies favour large dipoles more than r²SCAN's do, so it probably exaggerates differences between layers. The slab's free faces can set its gap. The melt's height is fixed by an assumed volume for each oxide, which the added thickness mostly repeats.", "note": "This is one small glass. Its step scatters from glass to glass by 0.6 to 1.2 V, depending on the layer, so only the mean of many is a prediction. A state's shares are as our DFT code divides it among the atoms, and another division would give other shares.", "caution": "Some of these results are doubtful; see the notes after them.", "zero_of_the_shifts": "The blank only adds HfO₂ to HfO₂, which should shift nothing, yet its vacuum step lies 0.26 ± 0.05 V from that of the stack with no layer, for an unknown cause. So the zero of these shifts is unsure by about that much, and those from the blank were mostly more negative than the measured ones.", "threshold_shift_of_all_cells_V": {"mean": -0.311, "standard_error": 0.077, "cells": 128, "mean_from_the_stack_with_no_layer": -0.047}, "r2SCAN": {"vacuum_step_hafnia_less_silica_eV": 0.338, "slab_gap_eV": 3.957, "highest_filled_state_shares": {"Si": 0.0, "O": 0.95, "Hf": 0.05, "B": 0.0, "Pm": 0.0}, "lowest_empty_state_shares": {"Si": 0.22, "O": 0.73, "Hf": 0.01, "B": 0.04, "Pm": 0.01}, "threshold_shift_V": -2.48, "largest_force_left_eV_per_angstrom": 2.437, "dopants": {"B": {"effective_coordination_number": 2.86, "oxygen_bond_angstrom": 1.368, "share_of_its_oxygens_on_Si": 0.47, "share_of_its_oxygens_on_Hf": 0.29}, "Pm": {"effective_coordination_number": 4.25, "oxygen_bond_angstrom": 2.28, "share_of_its_oxygens_on_Si": 0.44, "share_of_its_oxygens_on_Hf": 0.22}}, "Si_O_Si_bridges": 42, "oxygens_on_one_Si": 12, "O_O_bonds": 0}, "structure_from_the_learned_potentials": {"cell_angstrom": [10.5, 10.5, 29.0], "elements": "Si Si O O O Si O Si Si O O Si O O Si O O O O O O Si O O Si Si Si Si O O O Si O O O O Si O Si O O O O O Si O O O Si O O Si O Si O O Si O O O Si O Si O O O O O Si O Si O Hf O Hf O O O O O O O O O Hf Hf Hf Hf O O O O O O O Hf Hf Hf O O O O O Hf Hf O O O O Hf O Hf O O O Hf O Hf Hf O Hf O O Hf O O O O Hf Hf Hf O Hf O O O O O Hf O Hf O O O O O O B O O B O O O B O Pm B B O B O O Pm", "tags": "11010011101110000100101101000010011000100000001101111100010111110011101111111111112121212122211211222122222122221212212212121221212111212111122211111111111111111111", "positions_angstrom": [[8.98, 6.309, 12.016], [5.66, 7.484, 9.606], [6.332, 1.3, 5.306], [2.408, 5.533, 12.791], [5.314, 8.679, 8.514], [4.929, 1.329, 6.16], [3.516, 0.367, 14.214], [7.824, 3.69, 10.632], [2.071, 10.352, 14.802], [9.841, 3.925, 7.033], [6.258, 3.256, 10.961], [8.288, 1.187, 12.064], [3.031, 2.211, 10.377], [1.359, 10.039, 5.553], [8.41, 9.022, 7.5], [3.289, 8.158, 5.733], [5.456, 6.79, 6.529], [8.162, 4.966, 11.567], [3.045, 9.826, 7.746], [9.927, 9.384, 7.071], [5.992, 8.236, 10.978], [8.284, 3.799, 7.495], [10.2, 9.398, 11.215], [1.414, 1.192, 15.437], [10.483, 0.13, 6.198], [0.366, 1.414, 16.65], [7.74, 1.018, 6.08], [6.879, 6.454, 7.224], [4.402, 2.863, 6.24], [0.426, 1.409, 7.068], [9.567, 0.794, 12.966], [3.821, 6.833, 6.512], [3.861, 0.31, 5.47], [5.122, 3.534, 13.46], [4.702, 1.28, 12.01], [8.003, 7.577, 6.895], [0.567, 2.962, 7.459], [3.082, 6.84, 7.99], [1.356, 2.472, 10.458], [7.867, 2.301, 7.067], [8.279, 9.181, 9.092], [9.19, 0.723, 5.327], [6.716, 6.516, 8.843], [3.444, 5.372, 5.886], [4.472, 10.071, 8.519], [1.948, 3.514, 6.885], [4.322, 9.088, 12.392], [4.214, 0.136, 10.021], [2.856, 9.693, 6.115], [0.04, 6.056, 11.69], [8.695, 2.367, 11.027], [3.366, 5.775, 9.169], [8.47, 7.566, 11.139], [4.639, 10.414, 13.195], [8.104, 3.951, 9.087], [0.556, 2.949, 9.077], [3.469, 4.04, 6.835], [2.216, 9.243, 15.946], [7.447, 10.14, 6.862], [0.976, 2.468, 17.765], [5.79, 2.639, 12.388], [1.26, 9.967, 13.397], [1.411, 5.222, 11.569], [1.082, 3.627, 11.542], [3.98, 4.497, 8.34], [5.157, 0.792, 7.693], [2.101, 5.493, 10.114], [7.795, 10.327, 11.328], [0.313, 0.03, 12.218], [7.414, 4.981, 6.799], [8.678, 9.096, 10.674], [8.708, 6.614, 13.583], [7.673, 1.33, 19.558], [0.961, 5.94, 14.64], [7.687, 6.457, 19.556], [6.874, 4.041, 15.845], [9.432, 1.763, 16.063], [4.157, 10.364, 17.926], [4.117, 5.124, 18.019], [0.299, 0.081, 17.648], [4.174, 7.878, 17.954], [7.734, 10.48, 17.893], [2.359, 9.581, 23.685], [1.068, 5.337, 17.7], [2.357, 2.897, 22.16], [2.538, 9.141, 18.027], [5.857, 8.146, 22.165], [0.528, 1.355, 19.583], [4.107, 6.742, 21.679], [5.818, 2.639, 20.092], [9.359, 9.577, 23.69], [7.607, 9.264, 21.873], [2.357, 1.521, 23.632], [9.422, 7.943, 20.034], [7.194, 2.527, 17.998], [4.109, 0.232, 23.257], [2.438, 3.972, 18.403], [5.899, 9.178, 18.26], [2.358, 6.771, 23.635], [0.608, 9.264, 21.87], [0.61, 6.744, 21.678], [7.113, 1.855, 12.994], [0.607, 4.014, 21.867], [5.858, 2.898, 22.16], [7.609, 0.23, 23.258], [2.355, 4.329, 23.686], [7.606, 6.744, 21.679], [7.272, 8.287, 14.346], [4.106, 1.493, 21.676], [7.608, 5.481, 23.258], [0.61, 1.492, 21.674], [9.358, 2.897, 22.159], [6.116, 9.411, 16.147], [5.859, 4.326, 23.689], [5.884, 5.377, 19.899], [4.107, 5.481, 23.261], [7.609, 1.493, 21.675], [5.751, 3.912, 18.512], [0.608, 5.48, 23.258], [9.358, 6.768, 23.633], [0.607, 6.471, 19.528], [4.108, 4.015, 21.872], [2.24, 0.11, 19.492], [9.358, 8.147, 22.164], [2.292, 2.643, 20.013], [4.111, 9.267, 21.868], [9.358, 1.517, 23.628], [9.408, 0.052, 19.817], [2.359, 8.147, 22.163], [4.122, 6.57, 19.543], [0.609, 0.232, 23.256], [4.096, 2.64, 18.1], [4.077, 1.193, 19.516], [9.374, 2.545, 20.014], [5.857, 9.575, 23.694], [9.396, 5.476, 19.526], [9.358, 4.327, 23.687], [2.358, 5.335, 19.891], [0.01, 6.347, 16.274], [5.798, 7.927, 19.978], [9.3, 9.16, 18.378], [5.859, 1.515, 23.627], [7.608, 4.015, 21.87], [5.855, 6.766, 23.635], [4.472, 6.49, 10.08], [6.056, 10.262, 13.958], [7.656, 7.934, 18.145], [3.901, 1.236, 10.711], [0.974, 1.062, 11.149], [5.292, 6.967, 12.886], [7.739, 4.801, 16.618], [5.9, 0.144, 19.697], [3.216, 5.392, 15.025], [9.319, 7.888, 15.533], [2.203, 5.618, 14.181], [2.357, 7.906, 19.831], [7.284, 1.592, 15.953], [8.475, 7.626, 14.524], [6.473, 9.256, 14.893], [8.99, 5.128, 16.237], [5.216, 8.022, 12.118], [0.417, 7.829, 17.856], [7.188, 5.286, 17.789], [5.341, 5.529, 14.586]]}, "structure_after_r2SCAN": {"cell_angstrom": [10.5, 10.5, 29.0], "elements": "Si Si O O O Si O Si Si O O Si O O Si O O O O O O Si O O Si Si Si Si O O O Si O O O O Si O Si O O O O O Si O O O Si O O Si O Si O O Si O O O Si O Si O O O O O Si O Si O Hf O Hf O O O O O O O O O Hf Hf Hf Hf O O O O O O O Hf Hf Hf O O O O O Hf Hf O O O O Hf O Hf O O O Hf O Hf Hf O Hf O O Hf O O O O Hf Hf Hf O Hf O O O O O Hf O Hf O O O O O O B O O B O O O B O Pm B B O B O O Pm", "tags": "11010011101110000100101101000010011000100000001101111100010111110011101111111111112121212122211211222122222122221212212212121221212111212111122211111111111111111111", "positions_angstrom": [[8.994, 6.356, 11.976], [5.653, 7.472, 9.626], [6.332, 1.3, 5.306], [2.368, 5.423, 12.789], [5.314, 8.679, 8.514], [4.929, 1.329, 6.16], [3.322, 0.505, 13.97], [7.811, 3.734, 10.634], [1.908, 10.393, 14.518], [9.841, 3.925, 7.033], [6.223, 3.374, 10.922], [8.244, 1.2, 11.996], [3.037, 2.255, 10.343], [1.359, 10.039, 5.553], [8.41, 9.022, 7.5], [3.289, 8.158, 5.733], [5.456, 6.79, 6.529], [8.202, 4.973, 11.596], [3.045, 9.826, 7.746], [9.927, 9.384, 7.071], [5.984, 8.131, 11.043], [8.284, 3.799, 7.495], [10.127, 9.403, 11.072], [1.152, 1.243, 14.973], [10.483, 0.13, 6.198], [0.098, 1.567, 16.15], [7.74, 1.018, 6.08], [6.879, 6.454, 7.224], [4.402, 2.863, 6.24], [0.426, 1.409, 7.068], [9.557, 0.8, 12.826], [3.821, 6.833, 6.512], [3.861, 0.31, 5.47], [4.965, 3.518, 13.387], [4.706, 1.314, 11.916], [8.003, 7.577, 6.895], [0.567, 2.962, 7.459], [3.082, 6.84, 7.99], [1.36, 2.474, 10.434], [7.867, 2.301, 7.067], [8.279, 9.181, 9.092], [9.19, 0.723, 5.327], [6.716, 6.516, 8.843], [3.444, 5.372, 5.886], [4.472, 10.071, 8.519], [1.948, 3.514, 6.885], [4.44, 9.067, 12.489], [4.156, 0.129, 10.003], [2.856, 9.693, 6.115], [0.042, 6.081, 11.591], [8.642, 2.367, 10.95], [3.362, 5.768, 9.165], [8.437, 7.541, 11.039], [4.565, 10.506, 13.148], [8.104, 3.951, 9.087], [0.556, 2.949, 9.077], [3.469, 4.04, 6.835], [2.013, 9.282, 15.632], [7.447, 10.14, 6.862], [0.738, 2.606, 17.249], [5.726, 2.713, 12.314], [1.215, 9.84, 13.128], [1.383, 5.194, 11.528], [1.027, 3.605, 11.524], [3.98, 4.497, 8.34], [5.157, 0.792, 7.693], [2.098, 5.448, 10.086], [7.704, 10.333, 11.297], [0.265, 0.02, 12.046], [7.414, 4.981, 6.799], [8.596, 9.092, 10.662], [8.782, 6.858, 13.503], [7.41, 1.403, 19.081], [0.758, 6.147, 14.356], [7.443, 6.578, 19.112], [6.552, 4.175, 15.477], [9.218, 2.007, 15.509], [3.901, 10.454, 17.466], [3.947, 5.253, 17.452], [-0.042, 0.254, 17.137], [3.875, 7.954, 17.544], [7.414, 10.603, 17.251], [2.101, 9.675, 23.202], [0.777, 5.453, 17.265], [2.098, 2.991, 21.676], [2.264, 9.204, 17.679], [5.598, 8.24, 21.682], [0.259, 1.5, 19.086], [3.849, 6.836, 21.196], [5.54, 2.718, 19.609], [9.1, 9.671, 23.207], [7.348, 9.358, 21.389], [2.098, 1.615, 23.149], [9.187, 8.048, 19.546], [7.043, 2.713, 17.592], [3.851, 0.326, 22.774], [2.222, 4.086, 17.807], [5.606, 9.231, 17.794], [2.099, 6.865, 23.152], [0.349, 9.358, 21.386], [0.352, 6.838, 21.195], [7.073, 1.932, 12.896], [0.349, 4.108, 21.384], [5.599, 2.992, 21.676], [7.35, 0.324, 22.775], [2.096, 4.423, 23.203], [7.347, 6.838, 21.196], [7.348, 8.724, 13.883], [3.848, 1.587, 21.192], [7.349, 5.575, 22.775], [0.351, 1.586, 21.191], [9.099, 2.991, 21.676], [5.806, 8.879, 15.71], [5.6, 4.42, 23.205], [5.624, 5.459, 19.459], [3.848, 5.575, 22.777], [7.35, 1.587, 21.192], [5.524, 4.014, 18.061], [0.35, 5.574, 22.774], [9.099, 6.862, 23.149], [0.362, 6.571, 19.103], [3.849, 4.109, 21.388], [1.958, 0.227, 19.02], [9.099, 8.241, 21.68], [2.046, 2.765, 19.477], [3.852, 9.361, 21.385], [9.099, 1.611, 23.145], [9.102, 0.153, 19.265], [2.1, 8.241, 21.679], [3.883, 6.628, 19.091], [0.35, 0.326, 22.772], [3.891, 2.745, 17.588], [3.827, 1.309, 19.028], [9.126, 2.644, 19.538], [5.598, 9.669, 23.21], [9.139, 5.59, 19.002], [9.1, 4.421, 23.203], [2.158, 5.416, 19.341], [-0.293, 6.461, 15.941], [5.529, 8.018, 19.507], [9.033, 9.251, 17.83], [5.6, 1.609, 23.144], [7.35, 4.109, 21.386], [5.596, 6.86, 23.151], [4.462, 6.473, 10.076], [5.894, 10.536, 14.069], [7.397, 8.074, 17.751], [3.887, 1.26, 10.667], [0.974, 1.031, 11.006], [5.255, 6.878, 13.007], [7.46, 4.951, 16.204], [5.668, 0.24, 19.201], [2.646, 4.704, 15.051], [9.02, 8.153, 15.497], [1.897, 5.374, 14.129], [2.104, 7.992, 19.444], [7.109, 1.794, 15.6], [8.383, 7.922, 14.317], [6.337, 9.262, 14.633], [8.716, 5.205, 15.813], [5.239, 7.933, 12.227], [0.241, 7.962, 17.464], [6.897, 5.486, 17.331], [4.744, 5.387, 14.628]]}, "notes_on_the_results": {"known_limit": "Where our DFT code holds a lanthanide's 4f shell in the core, it uses pslibrary's PAW files with an added f projector. That projector was set by agreement with VASP, so a repeat in VASP isn't wholly independent. "}, "run_times": ["melt and quench of 2 cells with the learned potential PET-MAD, 64 runs (164 atoms): 3,337 to 7,454 s each on 4 vCPUs (AMD EPYC).", "r²SCAN relaxation in our DFT code, 128 runs (164 atoms): 127 to 736 s each on 16 vCPUs (AMD EPYC, Intel Xeon).", "HSE06 single point in our DFT code, 4 runs (164 atoms): 388 to 731 s each on 16 vCPUs (AMD EPYC, Intel Xeon)."]}